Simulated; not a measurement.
{"formula": "LuGeO3Cl", "space_group": "C2/m", "property": "refractive index and optical absorption", "method": {"name": "r²SCAN by independent particles, moved to HSE06's gap, without excitons, local fields, phonons or spin–orbit coupling", "program": "dft", "known_error": "In our tests on 54 crystals with direct gaps over 1.2 eV, it missed the refractive index measured below the gap by 3% on average, while Abbe numbers were about a quarter too high, and absorption near the edge was often only half the measured."}, "notes": ["r²SCAN puts lutetium's filled 4f level too high, so it may form the valence top here or mix into it, where a real crystal's doesn't.", "The remaining notes are on the crystal's structure and ground state.", "The gap in r²SCAN is typically 20 to 30% too narrow, by our tests."], "structure": {"cell": {"a": 9.488, "b": 3.817, "c": 9.595, "beta": 106.21}, "sites": [["Lu", "4i", 0.2202, 0, 0.2052], ["Ge", "4i", 0.3776, 0, 0.5594], ["O", "4i", 0.1696, 0, 0.4435], ["O", "4i", 0.3469, 0, 0.7385], ["O", "4i", 0.4202, 0, 0.3789], ["Cl", "4i", 0.1136, 0, 0.9045]], "relaxed_in": "r²SCAN", "starting_structure": "a calculated one, made by putting other elements into a structure from the Materials Project or the Crystallography Open Database and relaxing it with the learned potential PET-OMat"}, "values": {"refractive_index_at_long_wavelengths": 1.9, "electronic_permittivity": 3.6, "refractive_index_at_589_nm": 1.92, "refractive_index_at_589_nm_by_polarisation": {"at 4° from a": 1.91, "nearly perpendicular to the ab plane": 1.92, "along b": 1.94}, "birefringence_at_long_wavelengths": 0.025, "birefringence_at_589_nm": 0.027, "abbe_number": 52, "onset_of_direct_absorption_at_1_per_μm_eV": 5.98, "onset_above_band_gap_eV": 0.14, "onset_of_direct_absorption_at_10_per_μm_eV": 6.61, "direct_absorption_at_589_nm_per_μm": 0, "efficiency_of_an_ideal_solar_cell_0.5_μm_thick_by_direct_absorption_percent": 0.0}, "ground_state": {"method": "r²SCAN", "program": "dft", "energy_above_hull_meV_per_atom": 32, "magnetic_order": "none"}, "notes_on_the_results": {"notes": ["Every transition is moved up by 1.08 eV, which makes the least direct gap 5.85 eV, as in HSE06. That is also its band gap, to within 0.02 eV.", "The transition across r²SCAN's least direct gap, at Γ, is allowed: its Kane energy 2|p|²/m is 1.46 eV, as a mean over polarisations.", "Some polarisation reaches 1 per μm at 5.87 eV, and at 6.23 eV all of them do, a spread of 0.36 eV. The first polarisation lies at 35° from a and the last at 21° from c, 88° apart.", "Up to 13 eV, the mean ε₂, smoothed by 0.1 eV, has a peak of 6.0 at 9.6 eV.", "The onsets share the error of HSE06's gap. In our tests on crystals other than halides to which it gave 4 to 6 eV, HSE06 missed 14 measured band gaps by 0.4 eV on average, nearly always too narrow, and 28 edges of absorption by as much, either way."]}, "run_times": {"this_property": ["HSE06 single point with band energies (12 atoms, 36 k-points, bands at 6 k-points): 8 s on 16 vCPUs (AMD EPYC).", "r²SCAN single point with independent-particle optics (12 atoms, 96 k-points, 48-point k-mesh for the optics, 111 bands, k·p interpolation between the k-points): 37 s on 4 vCPUs (Intel Xeon).", "r²SCAN single point with independent-particle optics (12 atoms, 96 k-points, 1 k-point for the optics, 34 empty bands): 17 s on 4 vCPUs (Intel Xeon).", "Together these used 5.7 vCPU-minutes."]}}